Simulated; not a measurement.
{"formula": "Sr2GaTaO6", "space_group": "I4/m", "property": "point defect", "of": {"defect": "La on Sr's site"}, "method": {"name": "r²SCAN supercell at one k-point, searched from several starting structures in PBEsol, corrected for its size, and set against HSE06's band edges", "program": "VASP 6.6.1, with our DFT code for the band edges and the permittivity, and pydefect 0.10.1 for the correction", "known_error": "Twenty donors' levels were 0.15 eV from measured ones on average, but the seven deeper than 0.1 eV were 0.4 off and the worst 1.4; formation energies were 0.5 eV off for Schottky and Frenkel pairs, nearly all in halides, and a like calculation of neutral oxygen vacancies was 0.8 eV off."}, "notes": ["Charges from +1 to −1 were calculated, in a supercell of 60 atoms whose images lie 9.6 Å apart. There, at one mean-value k-point, away from Γ, VASP relaxed twelve defect structures with PBEsol, and then, with r²SCAN, the best at each charge that the defect held. A relaxation stops, often at its first step in the second functional, once it is predicted to gain under 4 meV more in the first or 8 meV in the second, and that gain is counted. One that runs out of steps may have up to 50 meV left. The size correction (after Kumagai and Oba) uses a static permittivity of 25 to 27 by axis.", "Where La has a partly filled d or f shell, its levels are less sure, since r²SCAN misplaces such a shell.", "Only the nearest neighbours are listed, so longer bonds may be left out. In such a compound of Ta, HSE06's gap may be too wide as well as too narrow, and the levels' depths err with it. The edges' error also passes into the formation energies of charged states, and of those with a shallow or localised carrier.", "The remaining notes are on the crystal's structure and ground state.", "In a wide-gap oxide of Ti, V, Nb, Ta, Mo or W, the gap in r²SCAN is typically 0 to 15% below the measured edge of absorption, by our tests.", "With spin–orbit coupling a gap in r²SCAN is usually too narrow, so it needn't be nearer the real one than the gap without."], "values": {"host_band_gap_eV": 5.66, "stable_charges": [1, 0], "further_charges_may_be_stable": true, "transition_levels": [{"charges": "+1/0", "above_valence_band_eV": 4.87, "below_conduction_band_eV": 0.79, "kind": "electron localised at the defect"}], "formation_energy_with_fermi_level_at_valence_band_top_eV": {"+1": -3.45, "0": 1.42, "-1": 7.3}, "formation_energy_with_fermi_level_in_mid_gap_eV": -0.62, "growth_for_these_energies": {"favours_the_defect": "most", "chemical_potentials_from_elements_at_0_K_eV": {"La": -4.16, "Sr": -3.21}, "in_equilibrium_with": ["elemental Ga", "solid LaGaO₃ from the Materials Project", "solid La₃TaO₇ from the Materials Project", "solid LaTaO₄ from the Materials Project"]}, "unpaired_electrons": {"+1": 0, "0": 1}, "capture_of_a_carrier": {"charge_before": 0, "captures": "hole", "zero_phonon_line_eV": 4.87, "relaxation_energy_eV": 0.97, "mean_phonon_energy_meV": 72, "huang_rhys_factor": 13.5, "classical_barrier_to_nonradiative_capture_eV": 3.94, "emission_peak_if_radiative_eV": 3.9, "emission_width_at_300_K_eV": 0.66}}, "structure": {"cell": {"a": 5.561, "c": 7.927}, "sites": [["Sr", "4d", 0, 0.5, 0.25], ["Ga", "2a", 0, 0, 0], ["Ta", "2b", 0, 0, 0.5], ["O", "4e", 0, 0, 0.2503], ["O", "8h", 0.2222, 0.2777, 0]], "relaxed_in": "r²SCAN", "starting_structure": "a measured one from the Crystallography Open Database"}, "ground_state": {"method": "r²SCAN", "program": "our DFT code", "energy_above_hull_meV_per_atom": 0, "magnetic_order": "none"}, "notes_on_the_results": {"notes": ["Aligned by the mean electrostatic potential, HSE06's valence-band top lies 0.76 eV below r²SCAN's, and its conduction-band bottom 0.32 eV above r²SCAN's, whose gap is 4.59 eV with the supercell's settings. These values leave out spin–orbit coupling, which narrows the ground state's gap by 0.11 eV. Unless it is said below, a deep level stays put while those edges move, so its depth changes by that edge's shift.", "At the level (+1/0) the electron is localised on a single Ta (one with 6 O neighbours). Its energy is taken from the orbital that it fills, in the distorted cell with that orbital empty, since r²SCAN would spread it out, and moves with the conduction-band bottom from r²SCAN to HSE06. It isn't known whether the defect can turn negative, since no starting structure put a second electron into the first one's distortion.", "At a charge of +1, it has 12 O at 2.56 to 2.94 Å, where Sr had 12 O at 2.64 to 2.95 Å. At a charge of 0 the defect has the localised electron. 56% of its orbital is on one Ta, with 20% on one La nearby. The Ta's 6 bonds to O, of 1.96 to 2.00 Å, lengthen by 0.04 Å. Farther out, one La at 3.42 Å moves most, by 0.20 Å inwards.", "At a charge of 0 the defect can capture a hole from the valence-band top, which frees 4.87 eV. The atoms then move, by 2.8 amu^½ Å in mass-weighted distance, and give 0.97 eV to phonons, so the emission peaks at 3.90 eV. Of that relaxation, 0.40 eV is the correction for the cell's size, mostly for the ions' polarisation beyond it. The motion and its forces are only those within the cell. By the forces that set off that motion, the phonons' mean energy is 72 meV, and so the Huang–Rhys factor is 14. That makes the band 0.62 eV wide at half its height in the cold, and 0.66 eV at 300 K. The two states' parabolas cross 3.9 eV up, which is the classical barrier to capture without light. Any error in HSE06's gap passes into these energies. Stiff modes rule the phonons' mean energy, so the Huang–Rhys factor is a lower bound. The hole is taken from its band's edge, though by this method it first traps itself in this crystal, by 0.38 eV, which would lower the zero-phonon line by as much. In our tests in GaN, this method's emission peaks were 0.15 to 0.9 eV too low.", "By this method an electron also traps itself in the perfect crystal, by 0.56 eV, so no more than the rest of its depth binds it to the defect.", "O₂ is taken as no richer than at 1000 K and 1 bar, and all else is at 0 K. With the Fermi level less than 3.45 eV above the valence-band top its energy is below zero, so it would form until it had pushed the Fermi level back."]}, "run_times": {"this_property": ["Our DFT code, HSE06 single point with band energies (10 atoms, 4×4×4 k-mesh, bands at 3 k-points): 24 s on 16 vCPUs (AMD EPYC).", "Our DFT code, r²SCAN single point with band energies (10 atoms, 6×6×6 k-mesh, bands at 4 k-points): 11 s on 4 vCPUs (AMD EPYC).", "Our DFT code, r²SCAN DFPT Γ-point phonons, permittivity and Born charges with their ground state (10 atoms, 4×4×4 k-mesh, further k-points of its own for the field's response): 21 s on 16 vCPUs (Intel Xeon).", "pydefect, finite-size charge corrections, 17 runs: 2 to 3 s each on 4 vCPUs (AMD EPYC), summing to 41 s.", "Its runs, timed or not, include those on the perfect crystal, and any on an element, but not those behind its hull of competing phases."]}}